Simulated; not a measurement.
{"material": "Hf₂Ni on SiGe(001)", "family": "metallic compounds on silicon and germanium", "design": {"semiconductor": "SiGe", "face": "(001)", "contact": "Hf2Ni"}, "name": "Hf₂Ni on SiGe(001)", "semiconductor": "SiGe", "semiconductor_face": "(001)", "contact": "Hf2Ni", "contact_structure": "relaxed from COD 1524523", "contact_space_group": "I4/mcm", "spin": "none, so any magnetic order is left out", "terminating_element": null, "segregated_element": null, "method": "Periodic cells of alternating semiconductor and contact, each with two interfaces and its own orientation of the contact, which takes the strain. The learned potential PET-MAD chose each cell's endings and arrangement. Our DFT code then relaxed all but the semiconductor's middle in r²SCAN (PAW, 480 eV). A barrier joins r²SCAN's Fermi level to the bulk's HSE06 band edges through the electrostatic potential in that middle, with spin–orbit coupling in the valence edge. It and the interface energy are means of the cell's two interfaces. The interface energy is against the bulk semiconductor and the strained contact, whose strain energy is the learned potential's, at the chemical potentials given, which are in the middle of any range that is left free, and against the pure element for any added atoms. That with no reservoir has each cell at the potentials that favour it least, of those that the two crystals allow. A relaxation has settled once its forces are under 0.12 eV/Å and the next step promises under 0.03 eV, or once they are under 0.35 eV/Å and two steps have gained under 0.03 eV.", "check_against_measurements": {"summary": "This method failed its comparison with measurements on such contacts. Against published barriers of 12 compound contacts on Si and Ge, half of them sputtered nitrides and most with one reading, it was 0.30 eV off (root mean square). The difference between two contacts was 0.36 eV off, which is worse than the 0.26 eV of predicting none, and had the right sign in only 7 of 18 pairs that differ by 0.2 eV or more. Three of the nitrides, including the worst miss, had an amorphous layer at the interface, which the calculation lacks, but it fails without them too. SiGe and interface energies are unchecked. So these values are this method's, and aren't known to be a real contact's.", "properties": {}}, "notes": ["every interface is clean and at 0 K; the search lets the outer 3 to 4 Å of each crystal mix, which for a reactive metal can take up most or all of the contact, as that may be only 11 Å thick", "the search is short and can miss the lowest arrangement, and the barriers have no image lowering or band bending", "the k-mesh is shifted to leave out the zone's centre, so states at a band's very edge aren't sampled; a negative barrier means that the Fermi level lies in the band, and its size is rough", "VASP supplied the band edges' small steps from the k-mesh to the true extrema, and the spin–orbit shift", "SiGe is an ordered crystal, which stands for the alloy with equal parts"], "caution": "Some of these results are doubtful; see the notes after them.", "electron_barrier_eV": 0.5, "hole_barrier_eV": 0.54, "hse06_band_gap_eV": 1.03, "interface_energy_J_per_m2": -0.65, "interface_energy_with_no_reservoir_J_per_m2": -0.58, "values_are": "means over the cells", "cells_without_a_result": 0, "barrier_standard_error_eV": 0.14, "barrier_standard_error_is": "from the 0.14 eV by which such a contact's cells usually scatter", "chemical_potentials_against_the_elements_eV": {"Si": 0.01, "Ge": 0.01, "Hf": -0.24, "Ni": -0.49}, "cells": [{"contact_face": "(110)", "contact_strains_percent": [5.9, 2.5], "area_angstrom2": 76.9, "formula": "Ge45Hf43Ni20Si50", "electron_barrier_eV": 0.5, "hole_barrier_eV": 0.54, "interface_energy_J_per_m2": -0.65, "depth_of_the_deepest_atom_whose_bonding_differs_from_the_bulks_angstrom": 4.3, "k_mesh": [6, 2, 1], "largest_force_eV_per_angstrom": 0.086, "relaxation_settled": true, "thickest_mixed_layer_angstrom": 3.8, "contact_atoms": 63, "contact_atoms_over_3.6_angstrom_from_the_semiconductors": 27, "structure_from_the_learned_potential": {"lattice_angstrom": [[3.921, 3.921, 0.0], [-11.762, 7.841, 0.0], [-4.236, -0.513, 39.996]], "species": ["Hf", "Hf", "Hf", "Ni", "Ni", "Ni", "Ni", "Ni", "Ni", "Hf", "Hf", "Hf", "Si", "Si", "Si", "Hf", "Hf", "Hf", "Si", "Ni", "Hf", "Ge", "Si", "Ge", "Ge", "Hf", "Hf", "Ge", "Ge", "Hf", "Si", "Si", "Si", "Si", "Si", "Ge", "Ge", "Ge", "Ge", "Ge", "Si", "Si", "Si", "Si", "Si", "Ge", "Ge", "Ge", "Ge", "Ge", "Si", "Si", "Si", "Si", "Si", "Ge", "Ge", "Ge", "Ge", "Ge", "Si", "Si", "Si", "Si", "Si", "Ge", "Ge", "Ge", "Ge", "Ge", "Si", "Si", "Si", "Si", "Si", "Ge", "Ge", "Ge", "Ge", "Ge", "Si", "Si", "Si", "Si", "Si", "Ge", "Ge", "Ge", "Ge", "Ge", "Si", "Si", "Si", "Si", "Si", "Ge", "Ge", "Ge", "Ge", "Ge", "Si", "Si", "Si", "Si", "Si", "Ge", "Ge", "Hf", "Hf", "Ge", "Hf", "Ge", "Si", "Si", "Ge", "Ni", "Hf", "Hf", "Hf", "Si", "Si", "Si", "Hf", "Hf", "Hf", "Ni", "Ni", "Ni", "Ni", "Ni", "Ni", "Hf", "Hf", "Hf", "Hf", "Hf", "Hf", "Hf", "Hf", "Hf", "Hf", "Hf", "Hf", "Ni", "Ni", "Ni", "Ni", "Ni", "Ni", "Hf", "Hf", "Hf", "Hf", "Hf", "Hf", "Hf", "Hf", "Hf"], "cartesian_positions_angstrom": [[-8.501, 9.162, -15.849], [-1.992, 2.712, -15.682], [-3.298, 7.833, -15.621], [2.588, 4.018, -15.148], [-4.498, 3.289, -14.994], [-7.865, 6.533, -14.948], [-5.856, 8.477, -14.953], [-2.614, 5.238, -14.838], [0.639, 1.93, -14.874], [-10.503, 7.237, -14.337], [-5.28, 5.791, -13.92], [0.077, 4.467, -13.957], [-9.348, 10.355, -13.528], [-1.134, 1.621, -13.392], [-2.016, 6.951, -13.304], [-7.567, 8.33, -12.973], [-4.2, 8.668, -12.79], [-3.174, 3.48, -12.692], [-9.575, 6.766, -11.86], [-1.162, 5.509, -11.65], [1.035, 1.295, -11.553], [-3.609, 5.997, -11.509], [-6.207, 6.764, -11.42], [-0.796, 3.262, -11.366], [-8.11, 10.484, -11.191], [1.682, 4.592, -11.109], [-5.734, 4.146, -10.748], [-4.454, 9.11, -10.087], [-3.601, 2.66, -10.006], [-8.311, 8.009, -9.81], [-1.88, 5.789, -9.298], [-0.938, 1.919, -9.076], [-6.28, 6.137, -9.06], [-6.405, 9.816, -8.913], [1.483, 1.959, -8.93], [-1.871, 3.876, -7.792], [-1.98, 7.838, -7.765], [1.987, 3.982, -7.709], [-5.904, 7.927, -7.498], [-9.854, 7.834, -7.49], [-0.075, -0.016, -6.211], [-3.865, 7.839, -6.255], [-7.86, 7.825, -6.163], [0.025, 3.98, -6.28], [-3.889, 3.913, -6.354], [0.0, 1.96, -4.852], [-7.841, 5.881, -4.852], [-7.841, 9.802, -4.852], [0.0, 5.881, -4.852], [-3.921, 5.881, -4.852], [-5.881, 9.802, -3.465], [-1.96, 5.881, -3.465], [-5.881, 5.881, -3.465], [1.96, 1.96, -3.465], [-1.96, 1.96, -3.465], [-9.802, 7.841, -2.079], [-5.881, 3.921, -2.079], [-5.881, 7.841, -2.079], [1.96, 3.921, -2.079], [-1.96, 3.921, -2.079], [-3.921, 7.841, -0.693], [0.0, 3.921, -0.693], [-3.921, 3.921, -0.693], [-7.841, 7.841, -0.693], [0.0, 0.0, -0.693], [-7.841, 5.881, 0.693], [0.0, 5.881, 0.693], [-3.921, 5.881, 0.693], [-7.841, 9.802, 0.693], [0.0, 1.96, 0.693], [-1.96, 5.881, 2.079], [1.96, 1.96, 2.079], [-1.96, 1.96, 2.079], [-5.881, 5.881, 2.079], [-5.881, 9.802, 2.079], [-5.881, 3.921, 3.465], [1.96, 3.921, 3.465], [-1.96, 3.921, 3.465], [-5.881, 7.841, 3.465], [-9.802, 7.841, 3.465], [0.0, 3.921, 4.852], [-7.841, 7.841, 4.852], [0.0, 0.0, 4.852], [-3.921, 3.921, 4.852], [-3.921, 7.841, 4.852], [0.027, 5.873, 6.229], [-7.821, 9.81, 6.278], [-0.02, 1.947, 6.204], [-3.934, 5.879, 6.25], [-7.856, 5.896, 6.264], [-9.854, 9.785, 7.586], [-1.939, 5.787, 7.589], [-1.941, 1.919, 7.629], [-5.902, 5.969, 7.66], [-5.858, 9.88, 7.742], [-1.939, 7.805, 8.848], [1.908, 3.868, 8.968], [-1.857, 3.843, 9.039], [-5.952, 7.924, 9.139], [-9.809, 7.962, 9.144], [-3.923, 3.791, 10.241], [-3.814, 7.824, 10.32], [-7.978, 11.169, 10.348], [0.073, 3.572, 10.528], [-7.982, 8.768, 10.563], [-4.079, 5.751, 11.523], [0.114, 5.763, 11.589], [0.841, 1.375, 11.984], [-5.897, 7.832, 12.121], [-8.25, 6.208, 12.526], [-6.359, 4.382, 12.681], [2.769, 3.391, 12.755], [-1.632, 1.943, 12.774], [-8.443, 8.622, 12.976], [-1.97, 5.621, 13.094], [-4.344, 6.35, 13.757], [0.044, 3.857, 13.916], [-6.543, 10.493, 14.057], [-3.361, 3.315, 14.235], [-4.601, 8.442, 14.634], [-10.097, 9.532, 14.649], [-5.331, 4.905, 15.077], [-7.311, 7.237, 15.171], [-0.993, 0.896, 15.284], [-2.286, 6.187, 15.708], [-8.234, 9.908, 16.111], [0.345, 5.437, 16.178], [-1.625, 3.502, 16.221], [-4.878, 6.762, 16.338], [-10.158, 7.966, 16.25], [-7.03, 4.807, 16.462], [-5.676, 9.376, 16.962], [0.936, 2.895, 16.918], [-4.123, 4.103, 17.252], [-1.157, 4.982, 18.49], [-7.772, 11.464, 18.354], [-6.396, 6.284, 18.536], [-2.03, 1.911, 18.365], [-8.642, 8.438, 18.419], [-3.382, 7.146, 18.61], [0.992, 2.752, 19.887], [-5.613, 9.341, 20.013], [-4.258, 4.117, 20.11], [-1.646, 3.418, 20.61], [-8.185, 9.949, 20.615], [-6.892, 4.78, 20.727], [0.35, 5.399, 20.615], [-10.149, 7.986, 20.612], [-4.939, 6.737, 20.738], [-2.27, 6.071, 21.371], [-0.976, 0.797, 21.219], [-7.562, 7.367, 21.368], [-3.187, 2.949, 22.835], [-9.704, 9.5, 22.814], [-4.468, 8.241, 22.916], [-0.118, 3.86, 22.728], [-6.68, 10.383, 22.908], [-5.342, 5.163, 22.914]]}, "structure_relaxed_in_r2scan": {"lattice_angstrom": [[3.921, 3.921, 0.0], [-11.762, 7.841, 0.0], [-4.252, -0.634, 39.982]], "species": ["Hf", "Hf", "Hf", "Ni", "Ni", "Ni", "Ni", "Ni", "Ni", "Hf", "Hf", "Hf", "Si", "Si", "Si", "Hf", "Hf", "Hf", "Si", "Ni", "Hf", "Ge", "Si", "Ge", "Ge", "Hf", "Hf", "Ge", "Ge", "Hf", "Si", "Si", "Si", "Si", "Si", "Ge", "Ge", "Ge", "Ge", "Ge", "Si", "Si", "Si", "Si", "Si", "Ge", "Ge", "Ge", "Ge", "Ge", "Si", "Si", "Si", "Si", "Si", "Ge", "Ge", "Ge", "Ge", "Ge", "Si", "Si", "Si", "Si", "Si", "Ge", "Ge", "Ge", "Ge", "Ge", "Si", "Si", "Si", "Si", "Si", "Ge", "Ge", "Ge", "Ge", "Ge", "Si", "Si", "Si", "Si", "Si", "Ge", "Ge", "Ge", "Ge", "Ge", "Si", "Si", "Si", "Si", "Si", "Ge", "Ge", "Ge", "Ge", "Ge", "Si", "Si", "Si", "Si", "Si", "Ge", "Ge", "Hf", "Hf", "Ge", "Hf", "Ge", "Si", "Si", "Ge", "Ni", "Hf", "Hf", "Hf", "Si", "Si", "Si", "Hf", "Hf", "Hf", "Ni", "Ni", "Ni", "Ni", "Ni", "Ni", "Hf", "Hf", "Hf", "Hf", "Hf", "Hf", "Hf", "Hf", "Hf", "Hf", "Hf", "Hf", "Ni", "Ni", "Ni", "Ni", "Ni", "Ni", "Hf", "Hf", "Hf", "Hf", "Hf", "Hf", "Hf", "Hf", "Hf"], "cartesian_positions_angstrom": [[-8.52, 9.183, -15.921], [-2.014, 2.794, -15.748], [-3.348, 7.877, -15.677], [2.555, 4.076, -15.153], [-4.506, 3.308, -15.026], [-7.858, 6.566, -14.967], [-5.873, 8.527, -14.998], [-2.706, 5.32, -14.836], [0.597, 2.003, -14.977], [-10.543, 7.338, -14.362], [-5.341, 5.835, -13.978], [0.043, 4.542, -14.006], [-9.404, 10.313, -13.593], [-1.132, 1.733, -13.448], [-2.015, 7.017, -13.323], [-7.592, 8.379, -13.03], [-4.219, 8.699, -12.801], [-3.137, 3.523, -12.748], [-9.628, 6.792, -11.889], [-1.214, 5.573, -11.638], [1.024, 1.33, -11.519], [-3.635, 6.034, -11.608], [-6.222, 6.825, -11.46], [-0.774, 3.344, -11.397], [-8.133, 10.502, -11.269], [1.707, 4.626, -11.237], [-5.762, 4.164, -10.739], [-4.479, 9.121, -10.106], [-3.546, 2.685, -10.076], [-8.302, 8.039, -9.831], [-1.754, 5.832, -9.226], [-1.01, 1.877, -9.066], [-6.289, 6.161, -9.099], [-6.385, 9.773, -8.852], [1.43, 1.932, -8.9], [-1.85, 3.868, -7.78], [-1.932, 7.852, -7.75], [1.998, 3.948, -7.691], [-5.889, 7.89, -7.463], [-9.861, 7.826, -7.488], [-0.065, -0.024, -6.191], [-3.837, 7.834, -6.245], [-7.861, 7.819, -6.161], [0.041, 3.972, -6.265], [-3.86, 3.918, -6.332], [0.0, 1.96, -4.852], [-7.841, 5.881, -4.852], [-7.841, 9.802, -4.852], [0.0, 5.881, -4.852], [-3.921, 5.881, -4.852], [-5.881, 9.802, -3.465], [-1.96, 5.881, -3.465], [-5.881, 5.881, -3.465], [1.96, 1.96, -3.465], [-1.96, 1.96, -3.465], [-9.802, 7.841, -2.079], [-5.881, 3.921, -2.079], [-5.881, 7.841, -2.079], [1.96, 3.921, -2.079], [-1.96, 3.921, -2.079], [-3.921, 7.841, -0.693], [0.0, 3.921, -0.693], [-3.921, 3.921, -0.693], [-7.841, 7.841, -0.693], [0.0, 0.0, -0.693], [-7.841, 5.881, 0.693], [0.0, 5.881, 0.693], [-3.921, 5.881, 0.693], [-7.841, 9.802, 0.693], [0.0, 1.96, 0.693], [-1.96, 5.881, 2.079], [1.96, 1.96, 2.079], [-1.96, 1.96, 2.079], [-5.881, 5.881, 2.079], [-5.881, 9.802, 2.079], [-5.881, 3.921, 3.465], [1.96, 3.921, 3.465], [-1.96, 3.921, 3.465], [-5.881, 7.841, 3.465], [-9.802, 7.841, 3.465], [0.0, 3.921, 4.852], [-7.841, 7.841, 4.852], [0.0, 0.0, 4.852], [-3.921, 3.921, 4.852], [-3.921, 7.841, 4.852], [0.025, 5.879, 6.224], [-7.821, 9.809, 6.275], [-0.012, 1.952, 6.193], [-3.934, 5.879, 6.251], [-7.848, 5.896, 6.268], [-9.848, 9.804, 7.571], [-1.938, 5.812, 7.583], [-1.934, 1.955, 7.606], [-5.887, 5.966, 7.675], [-5.855, 9.859, 7.732], [-1.902, 7.812, 8.869], [1.934, 3.905, 8.939], [-1.822, 3.871, 9.032], [-5.889, 7.919, 9.168], [-9.807, 7.966, 9.114], [-3.877, 3.786, 10.234], [-3.745, 7.778, 10.367], [-7.963, 11.165, 10.29], [0.116, 3.568, 10.494], [-8.032, 8.775, 10.573], [-4.212, 5.724, 11.532], [0.133, 5.755, 11.582], [0.849, 1.386, 11.959], [-5.915, 7.883, 12.064], [-8.332, 6.339, 12.372], [-6.465, 4.498, 12.814], [2.754, 3.44, 12.651], [-1.64, 1.953, 12.814], [-8.45, 8.719, 13.028], [-1.978, 5.724, 13.094], [-4.357, 6.371, 13.763], [0.007, 3.903, 13.878], [-6.573, 10.486, 14.064], [-3.387, 3.393, 14.179], [-4.712, 8.458, 14.632], [-10.162, 9.589, 14.642], [-5.256, 4.964, 15.177], [-7.31, 7.231, 15.093], [-1.017, 0.896, 15.325], [-2.301, 6.225, 15.73], [-8.245, 9.895, 16.012], [0.33, 5.47, 16.161], [-1.616, 3.508, 16.188], [-4.848, 6.819, 16.366], [-10.157, 7.971, 16.235], [-7.07, 4.812, 16.41], [-5.696, 9.394, 16.984], [0.917, 2.91, 16.945], [-4.029, 4.084, 17.299], [-1.111, 4.986, 18.488], [-7.762, 11.43, 18.302], [-6.353, 6.24, 18.475], [-1.998, 1.896, 18.358], [-8.622, 8.417, 18.345], [-3.352, 7.159, 18.594], [0.988, 2.705, 19.861], [-5.645, 9.284, 19.98], [-4.299, 4.051, 20.121], [-1.686, 3.402, 20.587], [-8.217, 9.899, 20.578], [-6.926, 4.766, 20.684], [0.367, 5.328, 20.6], [-10.139, 7.94, 20.559], [-4.952, 6.682, 20.695], [-2.307, 6.03, 21.342], [-0.967, 0.754, 21.171], [-7.577, 7.325, 21.317], [-3.206, 2.89, 22.814], [-9.736, 9.43, 22.787], [-4.533, 8.15, 22.882], [-0.16, 3.799, 22.69], [-6.732, 10.325, 22.857], [-5.417, 5.098, 22.908]]}}], "notes_on_the_results": {"notes": ["in its cell the two crystals have mixed, so the interface isn't abrupt: the barrier there is that of the mixed layer found, and not of the contact's own crystal and face, and the interface energy includes the heat of that reaction, as far as this thin cell and short search let it go", "the search could add or remove atoms at the chemical potentials given, as if from a reservoir, and the interface energy includes what that gained; had the two crystals been their only source, with pure elements left over, the same cells would give −0.58 J/m², or less if those elements reacted in turn"]}, "run_times": ["structure search with the learned potential PET-MAD, 4 runs (135 to 191 atoms): 620 to 1,023 s each on 16 vCPUs (AMD EPYC, Intel Xeon).", "r²SCAN relaxation in our DFT code (158 atoms): 836 s on 16 vCPUs (AMD EPYC).", "r²SCAN single point in our DFT code (158 atoms): 2,732 s on 16 vCPUs (AMD EPYC)."]}